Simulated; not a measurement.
{"formula": "K6Si2O7", "space_group": "P2_1/c", "property": "point defect", "of": {"defect": "Cl on O's site", "site": ["O", "4e", 0.4279, 0.6589, 0.6287]}, "method": {"name": "HSE06 supercell at one k-point, with the atoms held where r²SCAN left them after a search in PBEsol, and corrected for its size", "program": "VASP 6.6.1, with our DFT code for the band gap and the permittivities, and pydefect 0.10.1 for the correction"}, "notes": ["Only the nearest neighbours are listed, so longer bonds may be left out.", "The remaining notes are on the crystal's structure and ground state.", "The gap in r²SCAN is typically 20 to 30% too narrow, by our tests."], "caution": "Some of these results are doubtful; see the notes after them.", "values": {"host_band_gap_eV": 5.25, "stable_charges": [1, 0, -1], "transition_levels": [{"charges": "+1/0", "above_valence_band_eV": 4.23, "below_conduction_band_eV": 1.02}, {"charges": "0/-1", "above_valence_band_eV": 4.36, "below_conduction_band_eV": 0.89}]}, "structure": {"cell": {"a": 6.436, "b": 8.87, "c": 10.855, "beta": 124.88}, "sites": [["K", "4e", 0.1028, 0.2179, 0.2224], ["K", "4e", 0.2931, 0.5262, 0.0454], ["K", "4e", 0.4708, 0.149, 0.0857], ["Si", "4e", 0.174, 0.636, 0.6263], ["O", "2a", 0, 0, 0], ["O", "4e", 0.0054, 0.2147, 0.4346], ["O", "4e", 0.2391, 0.5818, 0.7878], ["O", "4e", 0.4279, 0.6589, 0.6287]], "relaxed_in": "r²SCAN", "starting_structure": "a measured one from the Crystallography Open Database"}, "ground_state": {"method": "r²SCAN", "program": "our DFT code", "energy_above_hull_meV_per_atom": 0, "magnetic_order": "none"}, "notes_on_the_results": {"notes": ["Charges from +1 to −1 were calculated, in a supercell of 60 atoms whose images lie 10.9 Å apart. There, at one mean-value k-point, away from Γ, VASP relaxed 13 defect structures with PBEsol, and then, with r²SCAN, the best at each charge that the defect held. A relaxation stops, often at its first step in the second functional, once it is predicted to gain under 4 meV more in the first or 8 meV in the second, and that gain is counted. One that runs out of steps may have up to 50 meV left. The size correction (after Kumagai and Oba) uses a static permittivity of 6.3 to 7.8 by axis. Of three sites it is on the one that is lowest at a charge of +1, by 0.42 and 2.13 eV in PBEsol. Its other charges were started only there, and on another site its levels may differ. Of the four sites that O has, only three were calculated.", "VASP then ran HSE06 on three of the defect's structures and on the perfect cell, with the atoms held. Those are the states that were stable in r²SCAN or might become so, and the hybrid hasn't tested any other charge. The valence-band top is the perfect cell's highest level, moved by r²SCAN's step from its k-point to the true top, and the gap of 5.3 eV is HSE06's by our DFT code.", "As the Fermi level rises through the gap, the defect's charge goes from +1 to 0, then −1. (+1/0) lies 4.23 eV above the valence-band top and 1.02 eV below the conduction-band bottom. (0/−1) lies 4.36 eV above the valence-band top and 0.89 eV below the conduction-band bottom.", "Counting from the valence-band top, the study from r²SCAN's energies, in the same gap, has (+1/0) at 4.09 eV; (0/−1) at 4.38 eV.", "At a charge of +1, it has 1 Si at 2.21 Å and 4 K at 2.94 to 3.12 Å, where O had 1 Si at 1.63 Å and 4 K at 2.71 to 2.91 Å, and lies 0.3 Å off the site. At a charge of 0, with one unpaired electron and 61% of the atoms' spin on one Si and two O, it has 6 K at 2.81 to 3.21 Å, 1 Si at 3.13 Å and 3 O at 3.13 to 3.32 Å, where O had 1 Si at 1.63 Å, 3 O at 2.67 to 2.71 Å and 6 K at 2.71 to 3.34 Å, and lies 0.6 Å off the site, and one Si atom has moved 1.0 Å away from the defect's site. At a charge of −1, it has 4 K at 2.78 to 3.01 Å, 1 Si at 3.18 Å and 2 O at 3.32 Å, where O had 1 Si at 1.63 Å, 2 O at 2.67 to 2.70 Å and 4 K at 2.71 to 2.91 Å, and lies 0.8 Å off the site, and one O atom has moved 1.9 Å away from the defect's site.", "The charge 0 is stable by only 0.06 eV, which is within this method's error, so it may not be stable at all. HSE06 often makes so wide a gap too narrow, by a few tenths of an eV or, in the widest, by over 2 eV, so levels may lie further from one edge or both than is given, and one just inside the true gap may be missed."], "on_the_method": {"known_error": "Twenty donors' levels were 0.13 eV from measured ones on average, but the eight deeper than 0.1 eV were 0.3 off and the worst 1.2."}}, "run_times": {"this_property": ["Our DFT code, r²SCAN single point (30 atoms, 24 k-points): 13 s on 4 vCPUs (AMD EPYC).", "Our DFT code, HSE06 single point (30 atoms, 12 k-points): 91 s on 16 vCPUs (AMD EPYC).", "Our DFT code, r²SCAN single point with band energies (30 atoms, 40 k-points, bands at 4 k-points): 10 s on 16 vCPUs (AMD EPYC).", "Our DFT code, r²SCAN DFPT Γ-point phonons, permittivity and Born charges with their ground state (30 atoms, 24 k-points, further k-points of its own for the field's response): 84 s on 16 vCPUs (AMD EPYC).", "pydefect, finite-size charge corrections, 14 runs: 2 to 3 s each on 4 vCPUs, summing to 33 s.", "Its runs, timed or not, include those on the perfect crystal, and the semilocal search for the defect's structures."]}}